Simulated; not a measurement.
{"formula": "Y4Pt3", "space_group": "R-3", "property": "Bader charges", "method": {"name": "r²SCAN, with Bader's analysis of the density", "program": "our DFT code", "known_error": "In our tests on over 100 crystals, our DFT code's and VASP's mean charges of an element differed by 0.01 e in the median, and by about 0.3 e at most, in perchlorates, where our DFT code's match a calculation with all the electrons."}, "notes": ["Sites are numbered by element in the order of the structure's list, and are given only where an element's atoms differ by 0.05 e or more.", "A Bader charge is not an oxidation state: in a salt it's usually smaller, and in an alloy it also counts how the atoms share the space.", "Our own script averages the atoms' charges, and gives any maximum of the density on a bond between two like atoms of a non-metal or metalloid to those atoms.", "Electrons between the atoms, as in an electride, count as an atom's unless the density has a maximum there.", "The values leave out spin–orbit coupling."], "values": {"mean_charges_e": {"Y": 1.67, "Pt": -2.23}, "charges_of_unlike_sites_e": {"Y1": 1.82, "Y2": 1.62, "Y3": 1.65}, "mean_basin_volumes_Å3": {"Y": 15.9, "Pt": 33.4}}, "structure": {"cell": {"a": 12.105, "c": 7.733}, "sites": [["Y", "3a", 0, 0, 0], ["Y", "3b", 0, 0, 0.5], ["Y", "18f", 0.0301, 0.4511, 0.2995], ["Pt", "18f", 0.0418, 0.2128, 0.26]], "relaxed_in": "r²SCAN", "starting_structure": "a calculated one from the Alexandria database"}, "ground_state": {"method": "r²SCAN", "program": "our DFT code", "energy_above_hull_meV_per_atom": 33, "magnetic_order": "none"}, "notes_on_the_results": {"notes": ["The remaining notes are on the crystal's structure and ground state.", "Spin–orbit coupling takes the ground state's density of states at the Fermi level from 0.61 to 0.49 per eV per atom."]}, "run_times": {"this_property": ["Our DFT code, r²SCAN single point with Bader charges (14 atoms, 256 k-points): 12 s on 16 vCPUs (AMD EPYC)."]}}